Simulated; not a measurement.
{"formula": "Co2AsTe2", "space_group": "P6_3/mmc", "property": "electric field gradients and quadrupole couplings", "method": {"name": "r²SCAN+rVV10", "program": "dft", "known_error": "In our tests on 74 crystals, 83 quadrupole couplings of various elements lay typically 10% from the measured ones, and within 25% four times in five, though small ones can be far off."}, "notes": ["The gradients are for atoms at rest. Vzz is the tensor's principal value of largest size. A coupling is the size of eQVzz/h, for the isotope's tabulated quadrupole moment Q (Stone, IAEA, INDC(NDS)-0833, 2021).", "Spin–orbit coupling is left out, which can move the gradients at and beside Te. In our tests it moved some heavy elements' by next to nothing, and Bi's in Bi₂Se₃ by over half.", "The remaining notes are on the crystal's structure and ground state.", "r²SCAN puts the magnetic metals Cr, Fe and Co too low in energy beside many of their compounds, so this crystal's energy above the hull may be too high."], "caution": "Some of these results are doubtful; see the notes after them.", "values": {"sites": {"Co": {"Vzz_1e21_V_per_m2": 0.38, "asymmetry": 0.0, "isotope": "59Co", "quadrupole_coupling_size_MHz": 3.88, "highest_NQR_line_MHz": 0.831}, "As": {"Vzz_1e21_V_per_m2": 9.98, "asymmetry": 0.0, "Vzz_axis": "along c", "isotope": "75As", "quadrupole_coupling_size_MHz": 75.1, "highest_NQR_line_MHz": 37.5}, "Te": {"Vzz_1e21_V_per_m2": -9.81, "asymmetry": 0.0}}}, "structure": {"cell": {"a": 3.662, "c": 16.312}, "sites": [["Co", "4e", 0, 0, 0.1755], ["As", "2c", "1/3", "2/3", 0.25], ["Te", "4f", "1/3", "2/3", 0.593]], "relaxed_in": "r²SCAN+rVV10", "starting_structure": "a calculated one, made by putting other elements into a structure from the Materials Project or the Crystallography Open Database and relaxing it with the learned potential PET-OMat"}, "ground_state": {"method": "r²SCAN+rVV10", "program": "dft", "energy_above_hull_meV_per_atom": 43, "magnetic_order": "none"}, "notes_on_the_results": {"notes": ["By Löwdin's projections, As's p orbital along the axis of Vzz holds 1.14 electrons, and the two across it 1.26 each on average. These counts move charge from anions to cations, so they compare only between sites with like neighbours, and to about 0.03 electron. In our tests an imbalance of under 0.2 electron followed the gradient poorly.", "At Co and Te, a coarser mesh of k-points may change the gradient by up to a quarter, or by 0.04 × 10²¹ V/m² where it is small."]}, "run_times": {"this_property": ["r²SCAN+rVV10 single point with electric field gradients, 2 runs (10 atoms): 11 s (1,156 k-points) and 16 s (2,420 k-points) on 16 vCPUs (AMD EPYC).", "r²SCAN+rVV10 single point (10 atoms, 588 k-points): 28 s on 4 vCPUs (AMD EPYC).", "Together these used 9.1 vCPU-minutes."]}}